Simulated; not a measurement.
{"film": "amorphous In–Ga–Zn oxide (In:Ga:Zn = 5:1:6)", "defect": "an oxygen vacancy", "method": "Plane-wave PAW DFT in VASP 6.6.1, with the potentials In_d, Ga_d_GW, Zn, O and H, at 450 eV, in a periodic amorphous cell of about 72 metal atoms, made self-consistent at the one k-point (¼, ¼, ¼). Each run begins with a rough one in PBEsol, which in a charged cell gives a BRMIX warning, as it starts from neutral atoms. Every run is a single point at a structure that r²SCAN relaxed in our DFT code, in a cell that a learned potential had quenched. A defect's structure is a minimum from a search about one site. It needn't be the lowest there, nor its charge the stable one. The cell has one defect for about 100 O, and a uniform background cancels any charge. Its O are matched to the perfect film's by the least movement, which also names any vacant site, and a distance from the defect is from the nearest of that site and its H. The O K edge is the absorption of X-rays by one O's 1s electron, in the dipole approximation, as the mean of three polarisations. The cell is made self-consistent, without spin, with a whole 1s electron or half of one taken from that O and from the cell, in the meta-GGA r²SCAN or LAK. With that density held, the empty levels are found at four special k-points. A line's energy is its level, plus the cost in total energy of the whole hole in the same functional, plus one constant for each method, which puts crystalline ZnO's highest peak at 537.6 eV, the median of seven published spectra, which span 1.1 eV. Lines are Gaussians, 1 eV wide at half height, and there are no vibrations or excitations of a second electron. Everything is for 528 to 548 eV. The edge is where the cross-section first reaches 0.25 Mb, the mean energy is weighted by it, and a peak is a maximum that stands out by 3% of the highest. An initial-state shift is the depth of r²SCAN's 1s level with no hole, less the mean in the perfect cell. For that, the levels of the half of the atoms that lie furthest from the defect are aligned with the perfect cell's. The O is the hydroxyl's, or at a vacancy the one within 4 Å whose level the vacancy changes most, up or down. It's compared with the O at the same site of the perfect film. A film's spectrum would be the mean over all its O. The initial-state shifts aren't corrected for the charged defect's periodic images or background. In, Ga and Zn count as bonded to O within 2.65, 2.35 and 2.5 Å, and to H within 2.45, 2.2 and 2.25, and H to O within 1.3.", "film's_making": "The film is modelled by 7 cubic, periodic and stoichiometric cells of 162 atoms, with no surface and no hydrogen of their own. A learned potential cooled each from a melt, at 10 K/ps from 1,900 to 700 K, at no pressure. 1 more of this film's cells was dropped for beginning to crystallise. r²SCAN relaxed the cells to zero pressure, though a cube keeps a shear stress of about 1 GPa, and aged them: it put a vacancy (neutral, and +2) or a proton at each O, or a hydride beside each metal atom, relaxed, undid that and relaxed again, and kept any form that was over 0.04 eV lower with no O–O or metal–metal bond. A wider search can still find lower ones. A sputtered or ALD film isn't made so, and its structure may differ.", "known_errors": "At three sites in r²SCAN with a whole hole, a 3×3×3 mesh in place of the four k-points changed the cross-section by 1% on average, and moved the edge and peaks by at most 0.1 eV, though a faint peak can come or go. No larger cell was tried, and no second code has repeated a spectrum.", "lab_check": "Six measured peaks of crystalline β-Ga₂O₃, In₂O₃ and Mg(OH)₂ were compared with our nearest ones. On the scale that we had fixed beforehand, from the highest peaks of ZnO and MgO, r²SCAN's with a whole hole were 1.0 eV off on average, or 30% of the peaks' spacing, which misses our bar of 15%. That matched different peaks of MgO, so after seeing the spectra we set the scale here on ZnO alone. On it the miss is 0.5 eV (15%) with a whole hole in either functional, which is no fresh test. Half a hole does as well on the oxides, but gives no separate first peak in the hydroxide. The heights weren't checked, and we found no measured spectrum of a film like these or of a defect.", "series": "O K edges: oxygen vacancies in amorphous In–Ga–Zn oxide (In:Ga:Zn = 5:1:6)", "cell": {"name": "cell 6, site 120", "atoms_with_no_defect": "In30 Ga6 Zn36 O90", "side_Å": 12.75, "film's_density_g/cm³": 6.14}, "charge": "+2", "metals_about_the_vacant_site_in_the_perfect_film": "In2Zn2", "atoms_within_4_Å_of_the_defect_or_described_below,_by_their_numbers_in_this_cell,_xyz_in_Å": "the vacant site: 0.00 0.00 0.00; Zn 37: 0.29 -0.40 2.08; In 4: -0.22 0.31 -2.15; In 10: 2.10 -1.46 -0.37; O 96: -1.53 -0.93 1.90; O 86: 0.36 -2.62 -0.31; Zn 42: -2.63 0.35 0.93; O 90: 1.92 -1.26 1.73; O 147: 1.17 2.01 -1.74; O 100: 1.83 -0.58 -2.24; O 87: -1.80 1.79 -1.58; Zn 67: -1.09 -2.68 1.08; O 110: -1.59 -1.40 -2.35; O 77: 0.49 1.27 2.93; Zn 55: -0.68 2.65 2.32; O 152: -2.45 2.06 1.69; O 108: -3.70 -0.34 -0.46; Zn 70: -3.03 -2.08 -1.04; O 85: -0.56 3.73 0.67; O 73: 3.87 0.02 -0.36; In 23: 3.18 1.52 -1.72", "O": "atom 96", "is": "the most changed O within 4 Å", "neighbours_(and_how_many_O_each_metal_has)": "Zn at 1.90 Å (3 O), Zn at 1.95 Å (4 O), Zn at 1.98 Å (4 O), Zn at 2.09 Å (4 O)", "from_the_defect_Å": 2.61, "in_the_perfect_film": "Zn at 1.94 Å (4 O), Zn at 1.96 Å (4 O), Zn at 1.99 Å (4 O), Zn at 2.00 Å (4 O)", "moved_from_there_Å": 0.18, "initial-state_shift_in_r²SCAN_eV": 0.83, "of_which_the_change_from_the_perfect_film_eV": 0.8, "absorption_in_the_perfect_film": {"cross-section_in_Mb_at_every_0.5_eV_from_528_eV": {"r²SCAN, whole hole": "0.00 0.00 0.00 0.00 0.00 0.01 0.04 0.10 0.20 0.32 0.52 0.72 0.87 1.05 1.14 1.02 0.86 0.84 0.87 0.87 0.85 0.82 0.71 0.55 0.42 0.38 0.40 0.42 0.41 0.40 0.41 0.41 0.36 0.32 0.30 0.30 0.32 0.33 0.33 0.37 0.42", "r²SCAN, half a hole": "0.00 0.00 0.00 0.00 0.01 0.04 0.09 0.15 0.23 0.34 0.49 0.64 0.76 0.91 1.05 1.02 0.97 1.01 1.10 1.11 1.10 1.10 0.95 0.72 0.58 0.55 0.54 0.52 0.51 0.52 0.52 0.47 0.41 0.38 0.37 0.37 0.36 0.35 0.38 0.45 0.48", "LAK, whole hole": "0.00 0.00 0.00 0.00 0.00 0.01 0.04 0.12 0.22 0.36 0.57 0.75 0.89 1.04 1.10 0.97 0.81 0.80 0.83 0.84 0.84 0.79 0.66 0.50 0.39 0.36 0.39 0.40 0.39 0.38 0.39 0.40 0.35 0.31 0.30 0.31 0.32 0.32 0.33 0.37 0.41"}, "peaks_in_eV_(and_Mb)": {"r²SCAN, whole hole": "534.9 (1.14), 537.2 (0.88), 541.5 (0.42)", "r²SCAN, half a hole": "535.1 (1.06), 537.3 (1.12)", "LAK, whole hole": "534.9 (1.10), 537.3 (0.84), 541.5 (0.40)"}, "edge_eV": {"r²SCAN, whole hole": 532.23, "r²SCAN, half a hole": 532.12, "LAK, whole hole": 532.13}, "mean_energy_eV": {"r²SCAN, whole hole": 538.53, "r²SCAN, half a hole": 538.8, "LAK, whole hole": 538.45}}, "absorption_with_the_defect": {"cross-section_in_Mb_at_every_0.5_eV_from_528_eV": {"r²SCAN, whole hole": "0.00 0.00 0.00 0.00 0.00 0.02 0.07 0.14 0.22 0.35 0.57 0.77 0.93 1.07 1.14 1.10 0.93 0.80 0.71 0.69 0.70 0.70 0.74 0.67 0.55 0.45 0.39 0.36 0.34 0.33 0.33 0.35 0.36 0.36 0.35 0.34 0.34 0.37 0.37 0.35 0.35", "r²SCAN, half a hole": "0.00 0.00 0.00 0.00 0.01 0.05 0.12 0.18 0.26 0.39 0.53 0.67 0.87 1.01 1.09 1.15 1.11 0.98 0.89 0.91 0.92 0.98 0.99 0.86 0.68 0.58 0.53 0.48 0.44 0.42 0.42 0.43 0.43 0.41 0.39 0.39 0.41 0.42 0.39 0.38 0.41", "LAK, whole hole": "0.00 0.00 0.00 0.00 0.00 0.04 0.11 0.16 0.24 0.39 0.63 0.81 0.93 1.05 1.09 1.04 0.89 0.75 0.66 0.65 0.68 0.70 0.71 0.63 0.51 0.42 0.37 0.35 0.34 0.33 0.32 0.33 0.36 0.35 0.34 0.33 0.34 0.37 0.36 0.34 0.34"}, "peaks_in_eV_(and_Mb)": {"r²SCAN, whole hole": "535.1 (1.14), 539.0 (0.74)", "r²SCAN, half a hole": "535.6 (1.15), 538.8 (1.00)", "LAK, whole hole": "534.9 (1.09), 538.9 (0.72), 546.6 (0.37)"}, "edge_eV": {"r²SCAN, whole hole": 532.15, "r²SCAN, half a hole": 531.97, "LAK, whole hole": 532.05}, "mean_energy_eV": {"r²SCAN, whole hole": 538.44, "r²SCAN, half a hole": 538.65, "LAK, whole hole": 538.36}}, "change_from_the_perfect_film_eV": {"edge": {"r²SCAN, whole hole": -0.09, "r²SCAN, half a hole": -0.15, "LAK, whole hole": -0.08}, "mean energy": {"r²SCAN, whole hole": -0.09, "r²SCAN, half a hole": -0.14, "LAK, whole hole": -0.1}}, "run_times": ["r²SCAN ground state, with core levels and field gradients, in VASP, 2 runs (161 to 162 atoms): 634 to 915 s each on 16 vCPUs (AMD EPYC, Intel Xeon).", "r²SCAN single point with a core hole, and its absorption at that density, in VASP, 2 runs (161 to 162 atoms): 2,013 to 2,107 s each on 16 vCPUs (Intel Xeon).", "r²SCAN single point with half a core hole, and its absorption at that density, in VASP, 2 runs (161 to 162 atoms): 1,231 to 1,619 s each on 16 vCPUs (AMD EPYC).", "LAK single point with a core hole, and its absorption at that density, in VASP, 2 runs (161 to 162 atoms): 1,418 to 2,707 s each on 16 vCPUs (AMD EPYC).", "LAK ground state, with core levels and field gradients, in VASP, 2 runs (161 to 162 atoms): 693 to 1,145 s each on 16 vCPUs (AMD EPYC)."]}